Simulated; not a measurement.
{"formula": "VCrFe", "space_group": "P4/nmm", "property": "magnetic ground state among collinear orders", "method": {"name": "r²SCAN", "program": "dft", "known_error": "On metals of V to Ni other than oxides and halides in our tests, it told rightly whether a magnet has a net moment or is an antiferromagnet in 82 of 96, made strong magnets' net moments 14% too large on average, and gave moments to 13 of 22 that have no magnetic order. Its competing phases and elements may have used any of our builds. Put on one zero, their energies agreed within 0.13 meV per atom in nine of ten, but about one magnetic run in fifty ended in another state."}, "notes": ["The moments are spins alone, and a site's is that within a sphere whose radius is about 0.4 of its atom's shortest bond.", "Plain r²SCAN's moments in the antiferromagnetic metals that we tested were about right where the measured ones are large, but 1 to 2 μB too high where those are about 2 μB or less. Plain r²SCAN also gives moments, small or large, to many metals that have no magnetic order."], "caution": "Some of these results are doubtful; see the notes after them.", "structure": {"origin_choice": 2, "cell": {"a": 2.945, "c": 8.723}, "sites": [["V", "2c", 0.25, 0.25, 0.2421], ["Cr", "2c", 0.25, 0.25, 0.583], ["Fe", "2c", 0.25, 0.25, 0.9155]], "relaxed_in": "r²SCAN", "starting_structure": "a calculated one from the Alexandria database"}, "values": {"magnetic_order": "antiferromagnetic", "kind_of_order_is_decided_in_this_method": true, "net_moment_μB_per_formula_unit": 0.0, "site_moments_μB": {"V": [1.47, -1.47], "Cr": [2.17, -2.17], "Fe": [2.58, -2.58]}, "list_of_orders": [{"order": "the ground state's order (spins opposed in all of the Fe–V pairs at 2.50 Å, all of the Cr–Cr pairs at 2.54 Å and none of the Fe–Fe pairs at 2.55 Å)", "energy_meV_per_magnetic_atom": -110}, {"order": "Fe opposed to V (spins opposed in all of the Fe–V pairs at 2.50 Å, none of the Cr–Cr pairs at 2.54 Å and none of the Fe–Fe pairs at 2.55 Å) (1.1 μB on V and 0.4 μB on Cr)", "energy_meV_per_magnetic_atom": 0}, {"order": "spins opposed in all of the Fe–V pairs at 2.50 Å, all of the Cr–Cr pairs at 2.54 Å and all of the Fe–Fe pairs at 2.55 Å", "energy_meV_per_magnetic_atom": 33}]}, "ground_state": {"method": "r²SCAN", "program": "dft", "energy_above_hull_meV_per_atom": 0}, "notes_on_the_results": {"notes": ["By their coarse meshes of k-points, the list's energies can be several meV off.", "Spins are opposed in all of the Fe–V pairs at 2.50 Å and in all of the Cr–Cr pairs at 2.54 Å.", "This is the lowest state found from 59 collinear starts. The list's distances and energies, per V or Cr or Fe atom, are from rougher runs with fewer k-points, on one structure close to the final one. With the two compared states relaxed and with the full k-points, this state lies 81 meV per V or Cr or Fe atom below the state that parallel spins led to. Some spins of a parallel start turned over by themselves, so there is no relaxed parallel state to compare with. The list leaves out further states, from +164 up."]}}